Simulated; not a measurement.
{"fragment": "N", "formula": "N", "covered_by": "O*, 10 in the cell, or 9.9 a nm²", "face": "Rh(111)", "about": "Part of a network of reactions for the thermal atomic layer deposition of Rh on itself. The slab was cut from the crystal at rev-vdW-DF2's lattice (a = 3.811 Å), and is 6.6 Å thick, with its lowest 50% of atoms held. In rev-vdW-DF2's tests of this slab with Cl, CO and an adatom, a finer k-mesh than the energies' moved an energy of adsorption by up to 0.01 eV (0.6%), a wider cell (where the site was the same) by 0.04 eV (2.1%), and more held layers by 0.06 eV (3.0%), where the percentages are of those energies' mean size. The clean slab has no moment in rev-vdW-DF2, but r²SCAN+rVV10 has a magnetic state that is 3 meV an atom lower, which isn't used.", "method": "Plane-wave PAW DFT in our DFT code. rev-vdW-DF2 made the structures and vibrations, from starts that learned potentials proposed, and r²SCAN+rVV10, optB88-vdW and RPBE are single points on those structures. optB88-vdW is close kin to rev-vdW-DF2, so their agreement shows little. RPBE has no dispersion, so it binds large fragments too weakly, to the slab and to each other. A star marks what is adsorbed. Energies are electronic, with no zero-point energy unless they say so. PET-MAD ran with D3 dispersion. The slab is Rh64, with its lowest 32 atoms held, in a cell of 1.01 nm² by 20 Å, with a dipole correction. Its k-mesh is 2×2 shifted for structures and 3×3 shifted for energies, which are extrapolated from a Gaussian smearing of 0.2 eV. Each energy had a search for lower electronic states. rev-vdW-DF2's also tested for a magnet, and the other methods have spin only where it found one. In a bond or a structure the slab's atoms are marked (s) and the layer's (l), and z is from the slab's highest atom under the layer alone. Atoms count as bonded within 1.22 times the sum of their covalent radii plus 0.1 Å, and hollows of different stacking aren't told apart. Wavenumbers are with the slab held still, so by the reduced mass the stretch of a bond to one of its atoms is too low, by up to about half where that atom is much the lighter. The layer is held still too, so the stretch of a heavy atom's bond to one of its light atoms can be several times too low. The layer's copies are spectators, and whatever the equation names is added to them. Every structure has that same count, which stay whole on the slab but are arranged anew, and its energy is taken against the layer alone, as its own search arranged it, which needn't be the lowest way. What is added can squeeze the spectators into the rest of a small cell, which can cost more than on a wide face at this coverage. Only a metal atom that is added, bare or in a complex, may bond to spectators, and not if one of its ligands is their like. Any other bond to one counts as another species, and so as another step. Whether such a layer would form, or last at a process's temperature, isn't tested here.", "the_layer_alone_in_rev-vdW-DF2": {"copies_by_their_bonds": {"O to 3 Rh": 10}}, "known_errors": ["Against 9 binding energies of H, O and small molecules on Ru, Rh and Ir, derived from measurements, the mean absolute error was 0.33 eV (29% of the mean size) in rev-vdW-DF2, 0.49 (43%) in r²SCAN+rVV10, 0.33 (29%) in optB88-vdW and 0.29 (25%) in RPBE. In rev-vdW-DF2, all of them were too strong. RPBE's error is mostly that of NH₃ and two alkanes, which it binds too weakly or not at all. In rev-vdW-DF2, 7 differences between them of over 0.2 eV (0.61 on average) were 25% off, and 100% had the right sign. So rev-vdW-DF2 missed our pass mark (0.2 eV and 25%, with differences under 50% off and 85% right in sign). Trends between faces are barely tested. No measured case had a halogen, a precursor or a large ligand, or was on Mo or a compound.", "That check is of clean faces. Among spectators only two values were checked, water's binding among O on Ru and CO's barrier to burning among O on Rh (with 0.44 of a layer, against the measured 0.5), and the mean absolute error was 0.18 eV (20% of the mean size) in rev-vdW-DF2, 0.33 (37%) in r²SCAN+rVV10, 0.18 (21%) in optB88-vdW and 0.27 (30%) in RPBE. These are too few for a pass.", "A lower arrangement may exist. A fragment that is no step's reactant has seldom had such a start.", "Of 161 random states and tops on covered faces, a search twice as long from another seed found one lower by over 0.1 eV for 29 (18%), by 1.12 eV at most, and only a higher one for 25. It found one for 1 of the 2 that had none.", "In 14 random cases with no spin in the narrower cells, VASP's r²SCAN+rVV10 gave the saddles' heights over their two ends within 0.008 eV of this program's on average (1.0% of their mean size), and 0.04 eV at worst."], "search": "The learned potential PET-MAD relaxed 56 starts, and then 32 changes to the lowest. Some were set aside, as it bonded to a spectator (1 start). Another learned potential relaxed the lowest again. DFT relaxed 4 of the proposed structures.", "reaction": "NH3(g) → N* + 1.5 H2(g)", "its_energy_eV": {"covered": {"rev-vdW-DF2": 1.98, "r²SCAN+rVV10": 2.02, "optB88-vdW": 1.99, "RPBE": 2.38, "range": "0.40 eV, 19% of their mean size (0.04 eV without RPBE)", "signs": "agree"}, "clean": {"rev-vdW-DF2": 0.35, "r²SCAN+rVV10": 0.34, "optB88-vdW": 0.36, "RPBE": 0.77}}, "rise_from_the_clean_face_eV": {"rev-vdW-DF2": 1.63, "r²SCAN+rVV10": 1.67, "optB88-vdW": 1.62, "RPBE": 1.61, "range": "0.06 eV, 4% of their mean size (0.05 eV without RPBE)", "signs": "agree"}, "in_rev-vdW-DF2": {"bonded": "N to 3 Rh", "bonded_on_the_clean_face": "N to 3 Rh", "bonds_to_the_slab_Å": {"N1–Rh(s)": [1.87, 1.88, 1.96]}, "bader_charge_e": -0.62, "work_function_eV": {"the_layer_alone": 6.59, "with_it": 6.56}, "wavenumbers_cm-1": "428 490 554", "to_the_nearest_spectators_Å": ["N1–O(l) 2.85", "N1–O(l) 3.82", "N1–O(l) 3.92"], "structure_Å": "N1 0.00 0.00 0.92; Rh(s) -1.37 -0.68 -0.18; Rh(s) -0.03 1.68 -0.09; Rh(s) 1.36 -0.67 -0.18; O(l) -1.39 2.48 1.18; O(l) -1.36 -3.56 1.20; O(l) 1.34 -3.68 1.11"}, "run_times": ["a search for a fragment's layers with the learned potential PET-MAD (84 atoms): 712 s on 16 vCPUs (AMD EPYC).", "anneals by molecular dynamics, and relaxations with a learned potential, and not DFT (74 atoms): 93 s on one shared H100.", "relaxations with a learned potential, and not DFT, 2 runs (74 to 75 atoms): 1 to 2 s each on one shared H100.", "rev-vdW-DF2 relaxation of a slab in our DFT code, 9 runs (74 to 75 atoms): 32 to 117 s each on 16 vCPUs (AMD EPYC, Intel Xeon).", "rev-vdW-DF2 single point on a slab in our DFT code, with a search for lower electronic states, 4 runs (74 to 75 atoms): 18 to 258 s each on 16 vCPUs (AMD EPYC).", "a search for a fragment's poses with the learned potential PET-MAD (65 atoms): 45 s on 16 vCPUs (AMD EPYC).", "a search for a fragment's poses among spectators with the learned potential PET-MAD (75 atoms): 64 s on 16 vCPUs (AMD EPYC).", "r²SCAN+rVV10 single point on a slab in our DFT code, with a search for lower electronic states, 2 runs (74 to 75 atoms): 101 to 130 s each on 16 vCPUs (AMD EPYC).", "optB88-vdW single point on a slab in our DFT code, with a search for lower electronic states, 2 runs (74 to 75 atoms): 33 to 99 s each on 16 vCPUs (AMD EPYC, Intel Xeon).", "RPBE single point on a slab in our DFT code, with a search for lower electronic states, 2 runs (74 to 75 atoms): 32 to 105 s each on 16 vCPUs (AMD EPYC, Intel Xeon).", "rev-vdW-DF2 force constants of an adsorbate by finite differences in our DFT code (75 atoms): 372 s on 16 vCPUs (Intel Xeon)."]}